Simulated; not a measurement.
{"formula": "TiRuZn4", "space_group": "F-43m", "property": "effective masses", "method": {"name": "r²SCAN without spin–orbit coupling or phonons, as the bare bands' conductivity masses, averaged over each edge's carriers at 300 K", "program": "The DFT code and BoltzTraP2 26.3.1", "known_error": "Our tests don't cover masses that fail their checks, or that are from a gap under 0.1 eV."}, "notes": ["Carrier masses, by BoltzTraP2 on the DFT code's bands in r²SCAN without spin–orbit coupling, whose gap is 0.07 eV. They are averaged over the carriers in all of a band edge's valleys at 300 K, with one relaxation time. The figures in these notes are only a guide, and aren't given as values.", "The remaining notes are on the crystal's structure and ground state.", "In an intermetallic compound, boride, carbide or silicide of a transition metal, the gap in r²SCAN can be too wide as well as too narrow."], "caution": "Some of these results are doubtful; see the notes after them.", "structure": {"cell": {"a": 6.878}, "sites": [["Ti", "4a", 0, 0, 0], ["Ru", "4c", 0.25, 0.25, 0.25], ["Zn", "16e", 0.6248, 0.6248, 0.6248]], "relaxed_in": "r²SCAN", "starting_structure": "a calculated one from the Alexandria database"}, "values": {"electron_mass_mₑ": null, "hole_mass_mₑ": null}, "ground_state": {"method": "r²SCAN", "program": "dft", "energy_above_hull_meV_per_atom": 10, "magnetic_order": "none"}, "notes_on_the_results": {"notes": ["Electrons, whose edge lies at X: 1.67 mₑ in all directions. Their density-of-states mass, with all bands and valleys, is 5.07 mₑ. At the edge's own wavevector, the next band lies 0.72 eV higher. Among the states within 0.1 eV of the edge, that vertical distance falls to about 0.23 eV.", "Holes, whose edge lies at W: 0.30 mₑ in all directions. Their density-of-states mass, with all bands and valleys, is 0.88 mₑ. At the edge's own wavevector, the next band lies 1.06 eV lower. Among the states within 0.1 eV of the edge, that vertical distance falls to about 0.97 eV.", "With a gap under 0.1 eV the masses are unsure, since a slight error in the levels could close it, or change a light mass greatly."]}, "run_times": {"this_property": ["r²SCAN single point with band energies, 6 runs (6 atoms, 7×7×7 k-mesh): from 7 s (bands at 35 k-points) to 25 s (bands at 320 k-points) on 4 vCPUs (AMD EPYC), summing to 91 s.", "BoltzTraP2, band interpolation and Boltzmann transport (6 atoms, 4 bands, 445 irreducible k-points): 25 s on 4 vCPUs (AMD EPYC).", "Together these used 7.7 vCPU-minutes."]}}